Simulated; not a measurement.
{"formula": "Ag4Cu3F10", "space_group": "I4/mmm", "property": "phonon spectrum", "method": {"name": "harmonic phonons by finite displacements in r²SCAN", "program": "Our DFT code for the forces and phonopy 4.13 for the interpolation, with our own scripts for the force constants and sums", "known_error": "In our tests of r²SCAN, 11 of 136 crystals with a measured structure had an imaginary mode, and in 7 crystals whose lowest mode was at 20i to 73i cm⁻¹, VASP's lay within 9 cm⁻¹ of it."}, "notes": ["The force constants are from frozen waves at 4 distinct wavevectors, on a superlattice that is at least 7 Å across.", "The electrons are smeared by 0.15 eV, which weakens any anomaly that comes from the Fermi surface.", "The zone's boundary is listed only where a wave doubles the cell.", "The k-points can move a metal's low modes far: in our tests a denser mesh raised one by half in one metal, and made a large imaginary one real in another.", "The spectrum is that of this magnetic state, and weak moments that the real metal lacks could hide an instability.", "The dispersion's lines are in the reciprocal axes of the conventional cell, and run from Γ up to the wave that doubles the primitive cell. A point with * is interpolated, which is least sure for the lowest branches, and can make a real mode imaginary. On a superlattice under 10 Å across, a low mode with * can be off by half or more, as one was in our test of HfVGe.", "A negative frequency is an imaginary one.", "Wavevectors q are in the reciprocal axes of the conventional cell.", "The remaining notes are on the crystal's structure and ground state.", "Without a U, r²SCAN can turn an insulating oxide or halide with moments into a metal.", "r²SCAN can give a metal moments that are too large, or that the real one lacks, and can choose the wrong order."], "caution": "Some of these results are doubtful; see the notes after them.", "structure": {"cell": {"a": 3.969, "c": 27.581}, "sites": [["Ag", "4e", 0, 0, 0.2962], ["Ag", "4e", 0, 0, 0.4297], ["Cu", "2a", 0, 0, 0], ["Cu", "4e", 0, 0, 0.1432], ["F", "4c", 0, 0.5, 0], ["F", "4e", 0, 0, 0.0731], ["F", "4e", 0, 0, 0.2137], ["F", "8g", 0, 0.5, 0.1414]], "relaxed_in": "r²SCAN", "starting_structure": "a calculated one from the Alexandria database"}, "values": {"has_imaginary_modes": true, "most_imaginary_frequency_cm-1": -320, "most_imaginary_at": "q = (1/2, 1/2, 0)", "highest_frequency_cm-1": 489, "optical_frequencies_at_gamma_cm-1": [25, 25, 35, 35, 40, 40, 57, 57, 65, 65, 66, 72, 76, 76, 106, 106, 109, 109, 110, 113, 129, 130, 135, 135, 136, 136, 154, 155, 178, 178, 184, 197, 197, 202, 202, 221, 270, 297, 336, 360, 465, 468, 468, 477, 488, 488, 488, 488], "frequencies_at_zone_boundary_cm-1": {"q = (1/2, 1/2, 0)": [-320, -302, -112, -108, -108, -106, -106, -82, -81, -77, 43, 47, 49, 49, 50, 50, 52, 54, 56, 58, 74, 78, 88, 91, 135, 147, 147, 149, 161, 170, 210, 214, 221, 221, 223, 231, 235, 242, 249, 256, 256, 274, 274, 275, 275, 310, 362, 436, 437, 468, 481], "q = (1/2, 0, 1/2)": [-119, -100, -87, -58, 40, 40, 43, 43, 48, 51, 53, 60, 61, 64, 68, 74, 76, 80, 90, 92, 106, 119, 123, 126, 133, 134, 137, 141, 157, 158, 160, 174, 176, 178, 188, 191, 198, 225, 229, 242, 252, 276, 299, 309, 374, 391, 452, 465, 477, 485, 485], "q = (0, 0, 1)": [10, 10, 22, 22, 37, 37, 40, 40, 50, 52, 59, 59, 62, 62, 79, 79, 80, 85, 106, 106, 108, 108, 110, 129, 135, 135, 135, 135, 150, 155, 155, 179, 179, 179, 195, 195, 203, 203, 227, 266, 294, 311, 399, 446, 468, 468, 486, 488, 488, 488, 488]}, "dispersion_cm-1": {"(ζ, 0, 0)": {"ζ = 0": [0, 0, 0, 25, 25, 35, 35, 40, 40, 57, 57, 65, 65, 66, 72, 76, 76, 106, 106, 109, 109, 109, 113, 129, 130, 135, 135, 136, 136, 154, 155, 178, 178, 184, 197, 197, 202, 202, 221, 270, 297, 336, 360, 465, 468, 468, 477, 488, 488, 488, 488], "ζ = 1/2*": [-119, -103, -77, -67, 40, 40, 43, 43, 48, 51, 53, 61, 61, 64, 68, 68, 75, 87, 89, 92, 106, 123, 123, 127, 128, 132, 134, 148, 154, 159, 160, 174, 176, 178, 189, 190, 198, 225, 229, 242, 253, 276, 299, 309, 375, 391, 452, 465, 477, 485, 485], "ζ = 1": [10, 10, 22, 22, 37, 37, 40, 40, 50, 52, 59, 59, 62, 62, 79, 79, 80, 85, 106, 106, 108, 108, 110, 129, 135, 135, 135, 135, 150, 155, 155, 179, 179, 179, 195, 195, 203, 203, 227, 266, 294, 311, 399, 446, 468, 468, 486, 488, 488, 488, 488]}, "(ζ, ζ, 0)": {"ζ = 0": [0, 0, 0, 25, 25, 35, 35, 40, 40, 57, 57, 65, 65, 66, 72, 76, 76, 106, 106, 109, 109, 109, 113, 129, 130, 135, 135, 136, 136, 154, 155, 178, 178, 184, 197, 197, 202, 202, 221, 270, 297, 336, 360, 465, 468, 468, 477, 488, 488, 488, 488], "ζ = 1/4*": [-118, -117, -63, -61, -44, -32, -18, 41, 45, 47, 49, 49, 55, 55, 56, 59, 61, 66, 70, 75, 75, 98, 116, 124, 132, 138, 145, 171, 174, 176, 180, 189, 193, 206, 210, 217, 221, 232, 240, 257, 268, 293, 335, 338, 339, 354, 409, 457, 464, 477, 486], "ζ = 1/2": [-320, -302, -112, -108, -108, -106, -106, -82, -81, -77, 43, 47, 49, 49, 50, 50, 52, 54, 56, 58, 74, 78, 88, 91, 135, 147, 147, 149, 161, 170, 210, 214, 221, 221, 223, 231, 235, 242, 249, 256, 256, 274, 274, 275, 275, 310, 362, 436, 437, 468, 481]}, "(0, 0, ζ)": {"ζ = 0": [0, 0, 0, 25, 25, 35, 35, 40, 40, 57, 57, 65, 65, 66, 72, 76, 76, 106, 106, 109, 109, 109, 113, 129, 130, 135, 135, 136, 136, 154, 155, 178, 178, 184, 197, 197, 202, 202, 221, 270, 297, 336, 360, 465, 468, 468, 477, 488, 488, 488, 488], "ζ = 1/2*": [6, 6, 23, 23, 28, 36, 36, 40, 40, 58, 58, 64, 64, 64, 74, 78, 78, 98, 106, 106, 109, 109, 111, 129, 135, 135, 136, 136, 141, 155, 155, 178, 178, 182, 196, 196, 202, 202, 223, 270, 294, 319, 382, 455, 468, 468, 483, 488, 488, 488, 488], "ζ = 1": [10, 10, 22, 22, 37, 37, 40, 40, 50, 52, 59, 59, 62, 62, 79, 79, 80, 85, 106, 106, 108, 108, 110, 129, 135, 135, 135, 135, 150, 155, 155, 179, 179, 179, 195, 195, 203, 203, 227, 266, 294, 311, 399, 446, 468, 468, 486, 488, 488, 488, 488]}}, "density_of_states": {"bin_width_cm-1": 25, "percent_of_modes": [1, 10, 13, 7, 5, 6, 5, 7, 7, 4, 4, 3, 2, 1, 1, 1, 1, 2, 4, 4], "percent_imaginary": 10.8}, "mean_frequency_cm-1": null, "zero_point_energy_meV_per_atom": null, "vibrational_entropy_J_per_K_mol_atoms": null, "isochoric_heat_capacity_J_per_K_mol_atoms": null}, "ground_state": {"method": "r²SCAN", "program": "our DFT code", "energy_above_hull_meV_per_atom": 49, "magnetic_order": "ferromagnetic", "kind_of_order_is_decided_in_this_method": false}, "notes_on_the_results": {"notes": ["The imaginary modes weren't calculated again with more k-points, although too few can make one where the bands are steep.", "There are imaginary modes at 2 of the 4 wavevectors that were calculated. The lowest calculated mode is 320i cm⁻¹ at q = (1/2, 1/2, 0). It has 100% of its kinetic energy on F, and moves the atoms mostly perpendicular to c. F moves furthest. So in r²SCAN the crystal would distort at 0 K, but that functional can invent such a mode in a magnetic metal. In our test it gave a stable ferromagnet (hcp Co) a mode of about 250i cm⁻¹ in two codes, where PBEsol has a real one at 266 cm⁻¹. But 11% of the modes in its spectrum are imaginary, against 1% in that test.", "The sums over the modes don't count as values, since they need every mode to be real. With every imaginary mode, which is 10.8% of all, taken as a real one of the same size, the sums over the zone give a mean frequency of 176 cm⁻¹, a zero-point energy of 32.7 meV per atom, and at 298 K an entropy of 37.6 and a heat capacity of 22.9 J/(K·mol of atoms).", "It's calculated as a metal, without LO–TO splitting, so if the real crystal has a gap, the top of each band of modes may be too low.", "The forces are those of its calculated ferromagnetic order at 0 K.", "The remaining notes are on the crystal's structure and ground state.", "The magnetic order is undecided, since the lowest states are too close to rank with confidence.", "The Cu ions lie on a symmetry axis and, by a rough count from the net moment, may have their d level partly filled, and no run started from a Jahn–Teller distortion that alternates from ion to ion. So r²SCAN could have missed a gap that needs such a distortion, or an order of the orbitals or charges."]}, "run_times": {"this_property": ["Our DFT code, r²SCAN single point (17 atoms, 200 k-points, spin-polarised): 47 s on 4 vCPUs (Intel Xeon).", "Our DFT code, r²SCAN single point, 51 runs (spin-polarised): from 40 s (17 atoms, 200 k-points) to 3.3 min (34 atoms, 100 k-points) on 16 vCPUs, summing to 74 min.", "phonopy, phonon spectrum and thermal properties from given force constants (17 atoms): 2 s on 4 vCPUs (AMD EPYC).", "phonopy, phonon density of states from given force constants (17 atoms): 2 s on 4 vCPUs (AMD EPYC).", "phonopy, phonon dispersion from given force constants (17 atoms): 2 s on 4 vCPUs (AMD EPYC).", "Together these used 20 vCPU-hours."]}}